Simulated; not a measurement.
{"formula": "CaLaMnNbO6", "space_group": "Pc", "property": "refractive index and optical absorption", "method": {"name": "r²SCAN+U by independent particles, moved to HSE06's gap, without excitons, local fields, phonons or spin–orbit coupling", "program": "dft", "known_error": "We have no test on magnets, and in our tests on 54 other crystals with direct gaps over 1.2 eV, it missed the refractive index measured below the gap by 3% on average."}, "notes": ["In a magnet one shift for all transitions is crude, and those within an ion's own shell, which colour many such crystals, are missing. r²SCAN+U misplaces the f levels of La, so the transitions from or to them are unreliable.", "The onsets share the error of HSE06's gap. In our tests on 44 magnetic insulators of 3d metals, HSE06 missed the measured gap, mostly an edge of absorption, by 0.7 eV on average, and was usually too wide.", "The remaining notes are on the crystal's structure and ground state.", "In our tests on oxides of divalent Mn or Ni, the gap in r²SCAN with a U was mostly too narrow, by up to 1.8 eV.", "r²SCAN+U can choose the wrong magnetic order, or give one to a crystal that really has none."], "caution": "The crystal's structure or ground state is in some doubt; see the notes after the results.", "values": {"refractive_index_at_long_wavelengths": 2.05, "electronic_permittivity": 4.2, "refractive_index_at_589_nm": 2.1, "refractive_index_at_589_nm_by_polarisation": {"at 17° from a": 2.06, "along b": 2.1, "at 56° from c": 2.14}, "birefringence_at_long_wavelengths": 0.072, "birefringence_at_589_nm": 0.084, "abbe_number": 27, "onset_of_direct_absorption_at_1_per_μm_eV": 3.92, "onset_above_band_gap_eV": 0.01, "onset_of_direct_absorption_at_10_per_μm_eV": 4.66, "direct_absorption_at_589_nm_per_μm": 0, "efficiency_of_an_ideal_solar_cell_0.5_μm_thick_by_direct_absorption_percent": 0.1}, "structure": {"cell": {"a": 6.045, "b": 6.23, "c": 9.45, "beta": 129.16}, "sites": [["Ca", "2a", 0, 0.1552, 0], ["La", "2a", 0.4985, 0.1495, 0.4985], ["Mn", "2a", 0.2357, 0.3102, 0.7517], ["Nb", "2a", 0.8103, 0.3007, 0.2485], ["O", "2a", 0.0195, 0.0548, 0.7564], ["O", "2a", 0.1034, 0.2274, 0.5031], ["O", "2a", 0.1359, 0.3812, 0.2483], ["O", "2a", 0.5413, 0.1103, 0.2378], ["O", "2a", 0.6109, 0.2273, 0.9927], ["O", "2a", 0.6988, 0.424, 0.7496]], "relaxed_in": "r²SCAN+U (U = 1.7 eV on Mn)", "starting_structure": "a calculated one from the Alexandria database"}, "ground_state": {"method": "r²SCAN+U", "program": "dft", "energy_above_hull_meV_per_atom": 50, "magnetic_order": "antiferromagnetic"}, "notes_on_the_results": {"notes": ["Every transition is moved up by 0.93 eV, which makes the least direct gap 3.92 eV, as in HSE06. That is also its band gap, to within 0.02 eV.", "The transition across r²SCAN+U's least direct gap is weak: its Kane energy 2|p|²/m is 0.08 eV, as a mean over polarisations. That is summed over the 2 transitions within about 0.03 eV of the lowest. The first transition at that point whose mean Kane energy is 1 eV or more lies 2.50 eV higher.", "The polarisations' onsets lie close together: their spread, from where one reaches 1 per μm to where all do, is 0.02 eV.", "Up to 11 eV, the mean ε₂, smoothed by 0.1 eV, has peaks of 1.7 at 4.8 eV, 4.9 at 7.5 eV, 5.3 at 8.8 eV and 5.3 at 10.1 eV.", "The remaining notes are on the crystal's structure and ground state.", "The crystal lies 50 meV per atom above another structure of this formula, one from the Materials Project in space group Pc too but with its atoms arranged differently."]}, "run_times": {"this_property": ["HSE06 single point with band energies (40 atoms, 16 k-points, bands at 5 k-points, spin-polarised): 3.4 min on 32 vCPUs (Intel Xeon).", "r²SCAN+U single point with independent-particle optics (40 atoms, 75 k-points, 397 bands, k·p interpolation between the k-points, spin-polarised): 11 min on 16 vCPUs (Intel Xeon).", "r²SCAN+U single point with independent-particle optics (40 atoms, 75 k-points, 1 k-point for the optics, 170 empty bands, spin-polarised): 2.1 min on 16 vCPUs (AMD EPYC).", "Together these used 5.3 vCPU-hours."]}}